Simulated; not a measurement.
{"series": "Exchange of Me in ZnMe2 with a co-reactant, in the gas", "what_changes": "the co-reactant", "about": "These values are gathered from the members' own records, and the series may have further members that aren't given here. A pair of members is compared in the methods that have both. The methods disagree on it if two put it in opposite orders, each by more than any stated margin, and it's otherwise too close to tell if one is within that margin. Signs are counted likewise. A percentage is null where the mean size is within the margin. Agreement between methods doesn't show that they're right.", "quantities": [{"quantity": "the reaction's enthalpy at 298 K, in kJ/mol", "methods_and_checks": ["Single points, in Gaussian bases, on PBE0-D3(BJ) structures, with shared vibrational and spin–orbit terms. CCSD(T) is in a triple-zeta basis, with MP2's correction to quadruple zeta. A member may never have been made. The check that follows covers only the members that are marked as within it. On 30 measured exchange enthalpies (nearly all the mean, per ligand, of replacing all of a centre's halides, methyls or hydrides with HF or water), ωB97M-V is off by a mean of 5 kJ/mol (11%), and passes the marks that were set beforehand."], "members": [{"member": "HF, which leaves F on the centre and gives H–Me", "ωB97M-V": -102.4, "PBE0-D3(BJ)": -98.6, "r²SCAN-D4": -109.1, "ωB97M(2)": -102.4, "CCSD(T)": -95.7}, {"member": "NH3, which leaves NH2 on the centre and gives H–Me", "ωB97M-V": -35.7, "PBE0-D3(BJ)": -34.1, "r²SCAN-D4": -39.0, "ωB97M(2)": -37.8, "CCSD(T)": -37.1}, {"member": "H2O, which leaves OH on the centre and gives H–Me", "ωB97M-V": -62.3, "PBE0-D3(BJ)": -59.8, "r²SCAN-D4": -68.7, "ωB97M(2)": -65.1, "CCSD(T)": -61.3}, {"member": "H2S, which leaves SH on the centre and gives H–Me", "ωB97M-V": -109.5, "PBE0-D3(BJ)": -113.1, "r²SCAN-D4": -114.4, "ωB97M(2)": -109.7, "CCSD(T)": -107.1}], "agreement": {"margin": 4.0, "all methods": {"on_each_member's_sign": {"agree": 4, "disagree": 0}, "on_each_pair's_order": {"agree": 6, "disagree": 0}}, "PBE0-D3(BJ) against ωB97M-V": {"on_each_member's_sign": {"agree": 4, "disagree": 0}, "on_each_pair's_order": {"agree": 6, "disagree": 0}, "mean_difference": 1.08, "mean_absolute_difference_as_percent_of_the_mean_size": 3.7, "mean_absolute_difference_in_changes_between_members_as_percent_of_their_mean_size": 8.8}, "r²SCAN-D4 against ωB97M-V": {"on_each_member's_sign": {"agree": 4, "disagree": 0}, "on_each_pair's_order": {"agree": 6, "disagree": 0}, "mean_difference": -5.32, "mean_absolute_difference_as_percent_of_the_mean_size": 6.9, "mean_absolute_difference_in_changes_between_members_as_percent_of_their_mean_size": 4.5}, "ωB97M(2) against ωB97M-V": {"on_each_member's_sign": {"agree": 4, "disagree": 0}, "on_each_pair's_order": {"agree": 6, "disagree": 0}, "mean_difference": -1.27, "mean_absolute_difference_as_percent_of_the_mean_size": 1.6, "mean_absolute_difference_in_changes_between_members_as_percent_of_their_mean_size": 3.9}, "CCSD(T) against ωB97M-V": {"on_each_member's_sign": {"agree": 4, "disagree": 0}, "on_each_pair's_order": {"agree": 6, "disagree": 0}, "mean_difference": 2.18, "mean_absolute_difference_as_percent_of_the_mean_size": 3.7, "mean_absolute_difference_in_changes_between_members_as_percent_of_their_mean_size": 9.8}}}, {"quantity": "the saddle point's enthalpy over the separate reactants at 298 K, in kJ/mol", "methods_and_checks": ["Single points, in Gaussian bases, on PBE0-D3(BJ) structures, with shared vibrational and spin–orbit terms. CCSD(T) is in a triple-zeta basis, with MP2's correction to quadruple zeta. A member may never have been made. The check that follows covers only the members that are marked as within it. A check on 9 measured activation energies (of β-hydride elimination from alkyls of B, Al and Ga, and of the decay of SiH4, Si2H6 and GeH4) missed its marks, as only 5 gave a saddle in PBE0. With ωB97M-V added for such saddles, 9 of the same cases give one, and ωB97M-V is off by a mean of 10 kJ/mol (6.3%), and most on Si2H6, whose saddle lies under its products. Its changes between like molecules are 83% off, and too few are clear for a verdict. Any complex of the two reactants isn't calculated here. Where a Lewis acid meets a base such as NH3 or H2O, the barrier from their complex can be higher by 100 kJ/mol or more."], "members": [{"member": "HF, which leaves F on the centre and gives H–Me", "ωB97M-V": 35.5, "PBE0-D3(BJ)": 28.8, "r²SCAN-D4": 18.2, "ωB97M(2)": 39.9, "CCSD(T)": 38.7}, {"member": "NH3, which leaves NH2 on the centre and gives H–Me", "ωB97M-V": 114.7, "PBE0-D3(BJ)": 102.1, "r²SCAN-D4": 97.7, "ωB97M(2)": 117.1, "CCSD(T)": 110.9}, {"member": "H2O, which leaves OH on the centre and gives H–Me", "ωB97M-V": 80.1, "PBE0-D3(BJ)": 71.3, "r²SCAN-D4": 63.0, "ωB97M(2)": 82.6, "CCSD(T)": 78.1}, {"member": "H2S, which leaves SH on the centre and gives H–Me", "ωB97M-V": 84.1, "PBE0-D3(BJ)": 62.5, "r²SCAN-D4": 57.3, "ωB97M(2)": 86.1, "CCSD(T)": 80.3}], "agreement": {"margin": 4.0, "all methods": {"on_each_member's_sign": {"agree": 4, "disagree": 0}, "on_each_pair's_order": {"agree": 5, "disagree": 0, "too_close_to_tell": 1}}, "PBE0-D3(BJ) against ωB97M-V": {"on_each_member's_sign": {"agree": 4, "disagree": 0}, "on_each_pair's_order": {"agree": 5, "disagree": 0, "too_close_to_tell": 1}, "mean_difference": -12.4, "mean_absolute_difference_as_percent_of_the_mean_size": 15.8, "mean_absolute_difference_in_changes_between_members_as_percent_of_their_mean_size": 20.1}, "r²SCAN-D4 against ωB97M-V": {"on_each_member's_sign": {"agree": 4, "disagree": 0}, "on_each_pair's_order": {"agree": 5, "disagree": 0, "too_close_to_tell": 1}, "mean_difference": -19.5, "mean_absolute_difference_as_percent_of_the_mean_size": 24.9, "mean_absolute_difference_in_changes_between_members_as_percent_of_their_mean_size": 12.3}, "ωB97M(2) against ωB97M-V": {"on_each_member's_sign": {"agree": 4, "disagree": 0}, "on_each_pair's_order": {"agree": 5, "disagree": 0, "too_close_to_tell": 1}, "mean_difference": 2.82, "mean_absolute_difference_as_percent_of_the_mean_size": 3.6, "mean_absolute_difference_in_changes_between_members_as_percent_of_their_mean_size": 3.0}, "CCSD(T) against ωB97M-V": {"on_each_member's_sign": {"agree": 4, "disagree": 0}, "on_each_pair's_order": {"agree": 5, "disagree": 0, "too_close_to_tell": 1}, "mean_difference": -1.6, "mean_absolute_difference_as_percent_of_the_mean_size": 4.1, "mean_absolute_difference_in_changes_between_members_as_percent_of_their_mean_size": 9.4}}}]}